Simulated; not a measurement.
{"formula": "CrRuP", "space_group": "Pnma", "property": "magnetic ground state among collinear orders", "method": {"name": "r²SCAN", "program": "dft", "known_error": "On insulators without a U in our tests, it told rightly whether a magnet has a net moment or is an antiferromagnet in 124 of 135, missed measured ordered moments by 0.4 μB on average, and gave an order to 9 of 22 that really have none. Its competing phases and elements may have used any of our builds. Put on one zero, their energies agreed within 0.13 meV per atom in nine of ten, but about one magnetic run in fifty ended in another state."}, "notes": ["The moments are spins alone, and a site's is that within a sphere whose radius is about 0.4 of its atom's shortest bond."], "caution": "Some of these results are doubtful; see the notes after them.", "values": {"magnetic_order": "antiferromagnetic", "kind_of_order_is_decided_in_this_method": true, "net_moment_μB_per_formula_unit": 0.0, "site_moments_μB": {"Cr": [3.01, -3.01]}, "list_of_orders": [{"order": "the ground state's order (spins opposed in all of the Cr–Cr pairs at 3.15 Å, all at 3.20 Å and none at 3.79 Å)", "energy_meV_per_magnetic_atom": -240}, {"order": "spins opposed in all of the Cr–Cr pairs at 3.15 Å, none at 3.20 Å and none at 3.79 Å", "energy_meV_per_magnetic_atom": -204}, {"order": "spins opposed in half of the Cr–Cr pairs at 3.15 Å, all at 3.20 Å and all at 3.79 Å", "energy_meV_per_magnetic_atom": -139}, {"order": "spins opposed in half of the Cr–Cr pairs at 3.15 Å, half at 3.20 Å and none at 3.79 Å", "energy_meV_per_magnetic_atom": -131}, {"order": "parallel spins", "energy_meV_per_magnetic_atom": 0}]}, "structure": {"cell": {"a": 6.165, "b": 3.771, "c": 6.89}, "sites": [["Cr", "4c", 0.0265, 0.25, 0.1734], ["Ru", "4c", 0.1484, 0.25, 0.5644], ["P", "4c", 0.2725, 0.25, 0.8775]], "relaxed_in": "r²SCAN", "starting_structure": "a calculated one, made by putting other elements into a structure from the Materials Project or the Crystallography Open Database and relaxing it with the learned potential PET-OMat"}, "ground_state": {"method": "r²SCAN", "program": "dft", "energy_above_hull_meV_per_atom": 0}, "notes_on_the_results": {"notes": ["By their coarse meshes of k-points, the list's energies can be several meV off.", "Spins are opposed in all of the Cr–Cr pairs at 3.06 Å and in all at 3.26 Å. The spins form alternating (110) layers, 1.6 Å apart.", "This is the lowest state found from 14 collinear starts. The list's distances and energies, per Cr, are from rougher runs with fewer k-points, on the structure relaxed from parallel spins. With the two compared states relaxed and with the full k-points, this state lies 265 meV per Cr below parallel spins. The list leaves out further states, from −118 up.", "Calculated moments can open a gap as narrow as this crystal's in one that is really a metal, as r²SCAN's do in TaSe₂, though a real gap may also be wider."]}}